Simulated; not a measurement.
{"formula": "SrCrTeO6", "space_group": "P312", "property": "magnetic ordering temperature, exchange couplings and magnons", "method": {"name": "r²SCAN linear response, with a classical Monte Carlo", "program": "The DFT code and UppASD 6.0.2", "known_error": "On insulators it came within a fifth of the measured ordering temperature for 10 of 16 in our first test, but within a quarter for only 3 of 11 in a second, where it gave 0.5 to 5 times the measured one."}, "notes": ["These values belong to the calculated collinear order, which may well not be the real one, and another order would have others.", "The spins are turned slightly, with all the electrons free to relax, and the energy is mapped on E = −Σ J e·e over pairs of unit vectors, so a positive J favours parallel spins.", "The response is on a k-mesh of 75 points, with 372 empty bands and a smearing of 0.05 eV.", "The model leaves out anisotropy, which can hold a collinear order against a small gain.", "The Curie–Weiss temperature is much rougher than an ordering temperature, and can have the wrong sign where couplings compete.", "A coupling's neighbours are the number of such pairs that an atom of its first site has, on average.", "With the same couplings, quantum spins S would have mean-field and Curie–Weiss temperatures (S + 1)/S times as large as these classical ones.", "For Cr, Mn, Fe and Ni, r²SCAN's couplings are about 1.1 to 1.7 times too strong (judging by Alaei et al., arXiv:2504.15764). Classical spins order too low, which partly hides that in the temperature.", "The values leave out spin–orbit coupling.", "The remaining notes are on the crystal's structure and ground state.", "r²SCAN can choose the wrong magnetic order, or give one to a crystal that really has none."], "caution": "Some of these results are doubtful; see the notes after them.", "values": {"neel_temperature_K": null, "mean_field_temperature_K": null, "curie_weiss_temperature_K": -22, "model_keeps_the_order": false, "magnon_bandwidth_meV": null, "mean_spins_with_what_they_induce_μB": {"Cr": 1.98}, "chief_couplings": [{"pair": "Cr–Cr", "distance_Å": 5.12, "neighbours": 2, "spins": "opposed", "J_meV": -2.75}, {"pair": "Cr–Cr", "distance_Å": 5.12, "neighbours": 4, "spins": "half opposed", "J_meV": -0.1}, {"pair": "Cr–Cr", "distance_Å": 5.39, "neighbours": 1, "spins": "opposed", "J_meV": 0.04}, {"pair": "Cr–Cr", "distance_Å": 5.39, "neighbours": 1, "spins": "parallel", "J_meV": -0.03}, {"pair": "Cr–Cr", "distance_Å": 7.44, "neighbours": 12, "spins": "half opposed", "J_meV": {"from": -0.01, "to": 0.09}}]}, "structure": {"cell": {"a": 5.118, "c": 5.395}, "sites": [["Sr", "1a", 0, 0, 0], ["Cr", "1d", "1/3", "2/3", 0.5], ["Te", "1f", "2/3", "1/3", 0.5], ["O", "6l", 0.002, 0.3846, 0.7002]], "relaxed_in": "r²SCAN", "starting_structure": "a calculated one, made by putting other elements into a structure from the Materials Project or the Crystallography Open Database and relaxing it with the learned potential PET-OMat"}, "ground_state": {"method": "r²SCAN", "program": "dft", "energy_above_hull_meV_per_atom": 13, "magnetic_order": "antiferromagnetic"}, "notes_on_the_results": {"notes": ["In this calculation it is an insulator.", "All of one atom's couplings add up to: Cr +4.39 meV. In such a sum each counts as positive where it favours this order. The model fades them out between 7 and 14 Å, and each sum is of the faded ones, though the chief couplings are given whole. Pairs that the crystal's symmetry relates have different couplings in this order, which no Heisenberg model on a rigid lattice would give. One cause may be that the order strains the cell, so that the pairs' lengths differ from those listed by up to 0.17 Å. The couplings are therefore averaged, and then add up to: Cr +2.12 meV. In the model, parallel spins lie 3.9 meV per spin above this order, with the structure held.", "Cooled in UppASD, the model ends in a spiral or canted state, 0.53 meV per spin below this order. That gain is 33.2% of the cooled state's energy. In that state the Cr–Cr pairs at 5.12 Å that are parallel in this order have a mean cosine of −0.50, and the Cr–Cr pairs at 5.12 Å that are opposed in this order have a mean cosine of −0.50. That is for the averaged couplings. With those that were calculated, a small turn lowers this order's energy markedly, so a canted state or another order may lie lower.", "In a classical Monte Carlo (UppASD) the cooled state orders at 5.6 K, against 12 K in mean field. Since that state isn't the collinear order that was calculated, neither of its temperatures is given as a value. Couplings from small turns may not hold so far from the calculated order, so they suggest only that turning some spins would lower it.", "In our tests this response put near neighbours' couplings up to about 4 meV too far in favour of the order that it started from. With couplings as weak as these, that can decide whether the order is stable, and raise its temperature and its magnons' energies and speeds.", "The remaining notes are on the crystal's structure and ground state.", "In its magnetic order, a distortion strains the crystal by up to 1.2% and shifts atoms by up to 0.08 Å, which is averaged out in the structure that is given.", "Without a U, the gap in r²SCAN of a compound with moments on an open d shell can be several times too narrow."]}, "run_times": {"this_property": ["r²SCAN single point (36 atoms, 36 k-points, spin-polarised, light settings): 19 s on 16 vCPUs (AMD EPYC).", "r²SCAN single point with exchange couplings (36 atoms, 75 k-points, spin-polarised): 21 min on 16 vCPUs (AMD EPYC).", "UppASD, classical Heisenberg Monte Carlo temperature scan with the model's ground state (4 spins and 176 couplings per cell, supercells of some thousands of spins): 34 s on 16 vCPUs (AMD EPYC).", "Together these used 5.9 vCPU-hours."]}}